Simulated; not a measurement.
{"formula": "Ag2Rh3O8", "space_group": "C2/m", "property": "magnetic moments under pressure", "method": {"name": "r²SCAN, from cells of slightly less and more volume with the shape and atoms relaxed, at 0 K", "program": "dft", "known_error": "In our tests of r²SCAN on three strongly magnetic metals, the net moment's fall with pressure was within 12% of the measured one in two of them, but three times too small in YFe₂, and in 29 crystals whose d ln m/d ln V was 1 or more, another meta-GGA found no magnetic order in half, and typically differed by a factor of two in the rest."}, "notes": ["The remaining notes are on the crystal's structure and ground state.", "Without a U, r²SCAN can turn an insulating oxide or halide with moments into a metal.", "r²SCAN can give a metal moments that are too large, or that the real one lacks, and can choose the wrong order."], "caution": "Some of these results are doubtful; see the notes after them.", "values": {"log_moment_slope_with_log_volume": null, "hydrostatic_bulk_modulus_GPa": 53.3}, "structure": {"cell": {"a": 11.559, "b": 6.091, "c": 5.229, "beta": 118.11}, "sites": [["Ag", "4i", 0.3018, 0, 0.797], ["Rh", "2a", 0, 0, 0], ["Rh", "4h", 0, 0.2574, 0.5], ["O", "4i", 0.0996, 0, 0.7677], ["O", "4i", 0.3912, 0, 0.2747], ["O", "8j", 0.0984, 0.2229, 0.2898]], "relaxed_in": "r²SCAN", "starting_structure": "a calculated one from the Alexandria database"}, "ground_state": {"method": "r²SCAN", "program": "dft", "energy_above_hull_meV_per_atom": 103, "magnetic_order": "ferromagnetic", "kind_of_order_is_decided_in_this_method": false}, "notes_on_the_results": {"notes": ["With 0.5% less and more volume (steps of 0.005 in ln V), and the shape and atoms relaxed, in the same magnetic order, the pressure changes by +0.277 and −0.256 GPa, which is a bulk modulus of 53.3 GPa. Each 1% of volume changes a by −0.46%, b by 0.09% and c by 0.23%, and the angles too.", "The usual steps of 2%, with a looser tolerance on the forces, were set aside, since their spin densities changed unevenly. That may be the crystal's own response, in which case these results hold only for small changes of volume, or it may be numerical, as where a run ends in a higher electronic state.", "In this method a strain lowers the structure's energy, so it is mechanically unstable, and these results are for it with its symmetry kept.", "The three cells that give the values were all relaxed in the DFT code. The run times, inputs and messages also cover those of the larger steps.", "The remaining notes are on the crystal's structure and ground state.", "Started from a learned potential's guess instead, DFT relaxes the crystal into another form, with space group C2/m and 12.40 Å³ per atom, which is 8 meV per atom lower, and which the energy above the hull doesn't count.", "In its magnetic order, a distortion shifts atoms by up to 0.02 Å, which is averaged out in the structure that is given.", "The ground state leaves out spin–orbit coupling, which is strong on Rh, and can change or remove the moments, and with them the order and any gap."]}, "run_times": {"this_property": ["r²SCAN relaxation in a fixed cell, 7 runs (13 atoms, 576 k-points, spin-polarised): from 1.9 min (4 steps) to 3.9 min (5 steps) on 16 vCPUs (Intel Xeon), summing to 18 min.", "r²SCAN relaxation in a fixed cell, 5 runs (13 atoms, 576 k-points, spin-polarised): from 98 s to 4.9 min (both of those: 3 steps) on 16 vCPUs (Intel Xeon), summing to 14 min.", "Together these used 8.6 vCPU-hours."]}}